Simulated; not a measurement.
{"formula": "C16H11N5O7", "space_group": "P-1", "property": "orbital make-up of the electronic states", "method": {"name": "r²SCAN+rVV10, with Löwdin's projections of the states", "program": "our DFT code", "known_error": "In our tests on 61 crystals, our DFT code and VASP agreed within 0.05 eV on a centre and 1 point on a share nine times in ten, but another choice of orbitals often changes a share by 10 to 60% of itself, and typically moves a centre by 0.1 eV, or by 0.3 for an early metal's d and 0.7 for a metal's p."}, "notes": ["Our DFT code projects the states on free atoms' orbitals, made orthogonal by Löwdin's method, and our own script averages over energy, so counts and shares are approximate.", "A shell's centre is the mean energy of the middle 80% of its filled states, over all its element's atoms, and its marks are the means around their 10% and 90% points. Its count includes its share of the bonds, so a formally empty shell has one too.", "Energies are from the valence-band top, and states are counted down to −12 eV. A shell may have gaps between its marks, so its centre is a mean and needn't be a level. Weight in a distant band can pull a mark far out, and the centre too.", "The shares of the highest filled and the lowest empty state are means over any states that are degenerate with them. Those within 0.3 eV can differ, since a flatter band nearby can outweigh that state.", "The rest of the states lies in shells that aren't named, such as most elements' outer s, or in no orbital, as between the atoms.", "The remaining notes are on the crystal's structure and ground state.", "In a crystal of molecules, the gap in r²SCAN+rVV10 was typically 35 to 45% narrower than by G₀W₀ in our tests."], "caution": "Some of these results are doubtful; see the notes after them.", "values": {"filled_shells": {"C 2p": {"electrons_per_atom": 2.7, "centre_eV": -5.15, "lower_mark_eV": -9.9, "upper_mark_eV": -1.3}, "H 1s": {"electrons_per_atom": 0.7, "centre_eV": -6.16, "lower_mark_eV": -10.5, "upper_mark_eV": -3.5}, "O 2p": {"electrons_per_atom": 4.4, "centre_eV": -3.44, "lower_mark_eV": -8.3, "upper_mark_eV": -0.8}, "N 2p": {"electrons_per_atom": 2.5, "centre_eV": -6.55, "lower_mark_eV": -10.0, "upper_mark_eV": -1.4}}, "shares_within_0.3_eV_of_the_valence_band_top_percent": {"O 2p": 63, "C 2p": 32, "N 2p": 2, "H 1s": 1, "the rest": 3}, "shares_within_0.3_eV_of_the_conduction_band_bottom_percent": {"O 2p": 43, "N 2p": 27, "C 2p": 27, "the rest": 3}, "shares_of_the_highest_filled_state_percent": {"C 2p": 51, "O 2p": 44, "N 2p": 3, "the rest": 1}, "shares_of_the_lowest_empty_state_percent": {"O 2p": 41, "C 2p": 31, "N 2p": 25, "the rest": 3}}, "structure": {"cell": {"a": 7.314, "b": 9.204, "c": 12.293, "alpha": 71.44, "beta": 75.97, "gamma": 75.9}, "sites": [["C", "2i", 0.0202, 0.2967, 0.4055], ["C", "2i", 0.0481, 0.2475, 0.2997], ["C", "2i", 0.0697, 0.8679, 0.6844], ["C", "2i", 0.0981, 0.7579, 0.4924], ["C", "2i", 0.1936, 0.9205, 0.5827], ["C", "2i", 0.2091, 0.8647, 0.4878], ["C", "2i", 0.2255, 0.303, 0.8589], ["C", "2i", 0.2344, 0.3963, 0.9262], ["C", "2i", 0.2538, 0.6296, 0.0483], ["C", "2i", 0.2558, 0.7524, 0.0902], ["C", "2i", 0.3071, 0.3397, 0.7415], ["C", "2i", 0.325, 0.5245, 0.8711], ["C", "2i", 0.332, 0.6359, 0.9325], ["C", "2i", 0.3375, 0.8791, 0.0173], ["C", "2i", 0.399, 0.4679, 0.6955], ["C", "2i", 0.4222, 0.8778, 0.9046], ["H", "2i", 0.107, 0.7183, 0.4169], ["H", "2i", 0.154, 0.2035, 0.8976], ["H", "2i", 0.1733, 0.3684, 0.0184], ["H", "2i", 0.1915, 0.5304, 0.1054], ["H", "2i", 0.1923, 0.7501, 0.1796], ["H", "2i", 0.2761, 1.0064, 0.5765], ["H", "2i", 0.2984, 0.2714, 0.6864], ["H", "2i", 0.3338, 0.9776, 0.048], ["H", "2i", 0.4687, 0.4986, 0.6047], ["H", "2i", 0.4817, 0.7546, 0.7836], ["H", "2i", 0.4936, 0.9682, 0.8414], ["O", "2i", 0.0175, 0.1261, 0.1238], ["O", "2i", 0.1059, 0.0655, 0.7494], ["O", "2i", 0.1425, 0.5211, 0.3171], ["O", "2i", 0.168, 0.291, 0.2121], ["O", "2i", 0.1992, 0.3895, 0.49], ["O", "2i", 0.3226, 0.8878, 0.2936], ["O", "2i", 0.4242, 0.0229, 0.3755], ["N", "2i", 0.051, 0.9398, 0.7759], ["N", "2i", 0.1289, 0.4098, 0.4037], ["N", "2i", 0.3266, 0.9279, 0.3799], ["N", "2i", 0.4073, 0.5593, 0.7581], ["N", "2i", 0.4173, 0.7579, 0.8668]], "relaxed_in": "r²SCAN+rVV10", "starting_structure": "a measured one from the Crystallography Open Database"}, "ground_state": {"method": "r²SCAN+rVV10", "program": "our DFT code", "energy_above_hull_meV_per_atom": 471, "magnetic_order": "none"}, "notes_on_the_results": {"notes": ["What a shell has below the lowest energy that is counted, as in the 2s bands of N, O and F, is left out, so its count can be short. That limit may run through a band here, so the marks and centres of H 1s and N 2p may depend on it."]}, "run_times": {"this_property": ["Our DFT code, r²SCAN+rVV10 single point with density of states (78 atoms, 36 k-points, 280-point k-mesh for the density of states): 8.1 min on 16 vCPUs (Intel Xeon)."]}}